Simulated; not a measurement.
{"formula": "Nb7Ni6", "space_group": "R-3m", "property": "surface energy and work function", "of": {"face": "(0 0 0 1)", "terminations": ["Nb, with Nb at 0.37 Å and Nb at 0.73 Å beneath it as cut", "3 Ni, with Nb at 1.07 Å beneath it as cut"]}, "method": {"name": "r²SCAN on a slab", "program": "dft", "known_error": "In our r²SCAN tests on four faces of Fe and Ni, work functions were 0.25 to 1.0 eV too low, and Fe's mean surface energy matched measurement; other magnets' are untested."}, "notes": ["The slab was started in the crystal's magnetic order, and no other was tried at the face.", "The surface stress is rough: in our test on one face of a metal, it went from 0.8 to 1.9 N/m with the mesh and the thickness.", "The cut breaks 57.7 Nb–Ni (2.55 to 3.00 Å) and 4.8 Nb–Nb (2.80 Å) bonds per nm², for the two new faces together.", "The slab's two sides differ, so its energy and stress are their means, and any pair of numbers is in the order of the terminations.", "The slab is bare and stoichiometric. A learned potential (PET-OMat) chose its cut and starting positions, from which r²SCAN relaxed it, with its middle held. A reconstruction may have been missed, and no other thickness was tried."], "caution": "The crystal's structure or ground state is in some doubt; see the notes after the results.", "structure": {"cell": {"a": 4.902, "c": 26.84}, "sites": [["Nb", "3a", 0, 0, 0], ["Nb", "6c", 0, 0, 0.164], ["Nb", "6c", 0, 0, 0.3469], ["Nb", "6c", 0, 0, 0.4514], ["Ni", "18h", 0.1635, 0.8365, 0.7448]], "relaxed_in": "r²SCAN", "starting_structure": "a calculated one from the Materials Project", "slab": {"atoms": 26, "thickness_A": 17.9, "surface_cell": {"a": 4.9, "b": 4.9, "gamma": 120.0}}}, "values": {"mean_surface_energy_J_per_m2": 2.4, "work_function_eV": [4.24, 4.53], "mean_tensile_surface_stress_averaged_over_directions_N_per_m": 1.2, "outer_atoms_move_out_from_slab_middle_A": [{"Nb": -0.16}, {"Ni": -0.22}]}, "ground_state": {"method": "r²SCAN", "program": "dft", "energy_above_hull_meV_per_atom": 0, "magnetic_order": "ferromagnetic", "kind_of_order_is_decided_in_this_method": false}, "notes_on_the_results": {"notes": ["The remaining notes are on the crystal's structure and ground state.", "The magnetic order is undecided, since the lowest states are too close to rank with confidence. DFT often gives a metal weak moments that the real one lacks, so this one's may not be real."]}, "run_times": {"this_property": ["The learned potential PET-OMat, first guess at the structure, which DFT may not use (13 atoms): 12 s on 4 vCPUs (AMD EPYC).", "The learned potential PET-OMat, screening and relaxations of candidate slabs, 3 runs (at most 96 atoms): from 46 s (1 face) to 1.9 min (13 faces) on 16 vCPUs (Intel Xeon), summing to 3.7 min.", "r²SCAN relaxation in a fixed cell, with its SCF unconverged (26 atoms, 64 k-points, spin-polarised, cell with vacuum): 4.5 min on 16 vCPUs (AMD EPYC).", "r²SCAN relaxation in a fixed cell, 4 runs (spin-polarised, cell with vacuum): from 15 min to 60 min (both of those: 39 atoms, 32 k-points, 5 steps) on 16 vCPUs (AMD EPYC), summing to 2.6 h.", "r²SCAN single point, 7 runs: from 87 s (13 atoms, 1,152 k-points) to 19 min (39 atoms, 72 k-points, spin-polarised, cell with vacuum) on 16 vCPUs, summing to 51 min.", "r²SCAN relaxation in a fixed cell, unfinished (78 atoms, 16 k-points, spin-polarised, cell with vacuum): 6.6 h on 16 vCPUs (AMD EPYC).", "Together these used 164 vCPU-hours.", "These runs were for 4 cuts of its faces together."]}}